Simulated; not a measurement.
{"material": "amorphous Si₂Ta₂O₉ on GaAs", "family": "amorphous insulators on silicon, germanium and other cubic channels", "design": {"channel": "GaAs", "host": "Si", "guest": "Ta", "share": 0.5, "nitrogen": 0}, "what": "one periodic stack of amorphous Si₂Ta₂O₉ and GaAs(001), with two interfaces", "formula": "Ga48Ta20As40O102Si20", "method": "A stack is periodic, with two abrupt interfaces on GaAs(001), and has no native oxide, interlayer, hydrogen or fixed charge. Both of the channel's faces end in Ga. The insulator has just enough extra anions to take the electrons of the faces' cut bonds. The insulator was melted and quenched between the faces by the learned potential PET-MAD, with every mass set to 25 u, under restraints that keep the channel whole, its back bonds free of anions, the anions apart and the film unpolarised. Then r²SCAN relaxed it for up to about eight steps at one k-point, with the channel's inner planes held, and lined up the two sides by the potentials at their atoms. The insulator's edges are medians over 6 cells of the glass alone, which PET-MAD quenched and r²SCAN relaxed. They are from PBE0 with 1/ε∞ of exact exchange, in one snapshot of PET-MAD's zero-point and 300 K vibrations. The channel's edges are HSE06's at r²SCAN's lattice, with the valence edge raised as spin–orbit coupling raises r²SCAN's. The code is our DFT code, but for the channel's lattice and spin–orbit shift and the glass's ε∞, which are VASP's.", "check_against_measurements": {"summary": "This method failed its check, against internal photoemission from one group on 12 channels and photoemission from seven groups on silicon. Between channels, a change in the insulator's conduction edge over the channel's valence edge was 0.68 eV off (root mean square), where 0.5 was allowed and predicting no change gives 0.70. A change of insulator was 0.69 eV off for electrons, against 0.64, and 0.87 for holes, against 0.92. Without silica, both were about twice as far off as predicting no change. Against internal photoemission, the conduction edges of insulators other than silica lay 0.5 eV too low on silicon, on average, and 0.5 eV too high on germanium. Barriers for holes were 0.7 eV too high on average, and Al₂O₃'s and HfO₂'s on silicon 0.9 to 2.3 eV too high. Nine of the alloy channels weren't compared, SiGe among them. The channel's gap, which the barrier for electrons subtracts, is unchecked, as are the density, the permittivity and the bonds.", "properties": {}}, "caveats": ["The potential feels no long-range field, and it sets where the ions near the interface end up, and so the interface's dipole. Melting eight pairs again in r²SCAN moved their mean barriers by up to 0.7 eV, and the standard errors leave that out.", "A stack has a gap if r²SCAN gives it over 0.3 eV at its one k-point. The others are averaged in, and the mean is unsound if they are the majority.", "By our own rule, a cell is partly crystallised if its cations' strongest Bragg peak is over half a perfect crystal's. Glassy ones have 0.15 to 0.4 of it, and some lie between.", "The hybrid's gaps of these glasses can miss those of real films by about 2 eV either way. Silica's is 9.9 eV against a measured 8.9 (Afanas'ev and Stesmans, 2000)."], "this_stack": {"electron_barrier_ev": 0.887, "hole_barrier_ev": 4.64, "r2scan_gap_at_one_k_point_ev": 1.342}, "mean_of_all_stacks": {"electron_barrier_ev": 1.597, "hole_barrier_ev": 3.928, "percent_with_a_gap": 100.0}, "partly_crystallised": false, "strongest_bragg_peak_of_the_cations": 0.242, "mean_atom_of_the_channel_faces": {"bonds_to_insulator_anions": 2.062, "bonds_to_insulator_cations": 0.125, "bonds_along_the_face": 0.0, "share_with_under_four_bonds": 0.062}, "largest_force_left_ev_angstrom": 0.089, "quench_ps": 13.8, "structure_from_learned_potential": {"lattice_angstrom": [[11.336, 0.0, 0.0], [0.0, 11.336, 0.0], [0.0, 0.0, 32.368]], "sites_fractional": [["Ga", 0.0108, 0.0082, 0.432], ["Ga", 0.1906, 0.227, 0.4398], ["Ga", 0.0042, 0.5053, 0.4448], ["Ga", 0.2134, 0.7152, 0.4396], ["Ga", 0.4744, 0.0016, 0.4364], ["Ga", 0.7851, 0.284, 0.4378], ["Ga", 0.5108, 0.5303, 0.4384], ["Ga", 0.7206, 0.7367, 0.4365], ["As", 0.1083, 0.3749, 0.3919], ["As", 0.3644, 0.143, 0.3968], ["As", 0.1292, 0.8703, 0.3925], ["As", 0.3749, 0.6373, 0.3942], ["As", 0.6308, 0.3873, 0.3979], ["As", 0.8784, 0.1354, 0.3921], ["As", 0.6171, 0.8831, 0.3951], ["As", 0.8774, 0.6319, 0.3981], ["Ga", 0.9987, 0.2504, 0.3471], ["Ga", 0.255, 0.0017, 0.3514], ["Ga", 0.0005, 0.7522, 0.3501], ["Ga", 0.2488, 0.499, 0.3521], ["Ga", 0.5031, 0.2558, 0.3527], ["Ga", 0.7507, 0.0061, 0.3514], ["Ga", 0.499, 0.7557, 0.3495], ["Ga", 0.7551, 0.5036, 0.3518], ["As", 0.125, 0.125, 0.3065], ["As", 0.375, 0.375, 0.3065], ["As", 0.125, 0.625, 0.3065], ["As", 0.375, 0.875, 0.3065], ["As", 0.625, 0.125, 0.3065], ["As", 0.875, 0.375, 0.3065], ["As", 0.625, 0.625, 0.3065], ["As", 0.875, 0.875, 0.3065], ["Ga", 0.0, 0.0, 0.2627], ["Ga", 0.25, 0.25, 0.2627], ["Ga", 0.0, 0.5, 0.2627], ["Ga", 0.25, 0.75, 0.2627], ["Ga", 0.5, 0.0, 0.2627], ["Ga", 0.75, 0.25, 0.2627], ["Ga", 0.5, 0.5, 0.2627], ["Ga", 0.75, 0.75, 0.2627], ["As", 0.125, 0.375, 0.2189], ["As", 0.375, 0.125, 0.2189], ["As", 0.125, 0.875, 0.2189], ["As", 0.375, 0.625, 0.2189], ["As", 0.625, 0.375, 0.2189], ["As", 0.875, 0.125, 0.2189], ["As", 0.625, 0.875, 0.2189], ["As", 0.875, 0.625, 0.2189], ["Ga", 0.0, 0.25, 0.1751], ["Ga", 0.25, 0.0, 0.1751], ["Ga", 0.0, 0.75, 0.1751], ["Ga", 0.25, 0.5, 0.1751], ["Ga", 0.5, 0.25, 0.1751], ["Ga", 0.75, 0.0, 0.1751], ["Ga", 0.5, 0.75, 0.1751], ["Ga", 0.75, 0.5, 0.1751], ["As", 0.125, 0.125, 0.1313], ["As", 0.375, 0.375, 0.1313], ["As", 0.125, 0.625, 0.1313], ["As", 0.375, 0.875, 0.1313], ["As", 0.625, 0.125, 0.1313], ["As", 0.875, 0.375, 0.1313], ["As", 0.625, 0.625, 0.1313], ["As", 0.875, 0.875, 0.1313], ["Ga", 0.9973, 0.0023, 0.0885], ["Ga", 0.2494, 0.2528, 0.0876], ["Ga", 0.9967, 0.5038, 0.0866], ["Ga", 0.2519, 0.7486, 0.0886], ["Ga", 0.5041, 0.0003, 0.0855], ["Ga", 0.7491, 0.2526, 0.0881], ["Ga", 0.5096, 0.4901, 0.0873], ["Ga", 0.7481, 0.7491, 0.084], ["As", 0.1233, 0.3764, 0.0456], ["As", 0.3852, 0.1404, 0.0419], ["As", 0.1269, 0.8802, 0.0463], ["As", 0.3872, 0.63, 0.0463], ["As", 0.649, 0.3879, 0.0439], ["As", 0.8806, 0.1305, 0.0456], ["As", 0.6267, 0.8761, 0.0373], ["As", 0.8803, 0.6316, 0.039], ["Ga", 0.9961, 0.2584, 0.9983], ["Ga", 0.2859, 0.9768, 0.0113], ["Ga", 0.0226, 0.7518, 0.9979], ["Ga", 0.2407, 0.5239, 0.0094], ["Ga", 0.5366, 0.2548, 0.0023], ["Ga", 0.749, 0.0261, 0.9999], ["Ga", 0.4686, 0.7718, 0.9962], ["Ga", 0.8394, 0.4935, 0.9817], ["O", 0.7584, 0.6035, 0.5394], ["Ta", 0.6006, 0.3055, 0.5818], ["Ta", 0.3711, 0.3938, 0.7238], ["Si", 0.2874, 0.8664, 0.7487], ["O", 0.9091, 0.9095, 0.459], ["O", 0.0494, 0.1809, 0.8762], ["O", 0.1248, 0.0044, 0.8299], ["O", 0.6842, 0.5367, 0.7989], ["Si", 0.6494, 0.4396, 0.7653], ["Si", 0.2641, 0.4537, 0.4815], ["O", 0.8757, 0.4052, 0.4696], ["O", 0.7968, 0.0049, 0.5232], ["O", 0.5572, 0.0477, 0.7919], ["O", 0.9881, 0.9462, 0.6113], ["O", 0.2529, 0.8664, 0.8756], ["Si", 0.105, 0.4621, 0.769], ["O", 0.1376, 0.6609, 0.8966], ["O", 0.9442, 0.8121, 0.5317], ["O", 0.0873, 0.3883, 0.9053], ["O", 0.8924, 0.6611, 0.6975], ["O", 0.3108, 0.2689, 0.6913], ["O", 0.6976, 0.5043, 0.9543], ["O", 0.4908, 0.2039, 0.6079], ["O", 0.606, 0.7543, 0.7576], ["O", 0.1567, 0.8228, 0.7374], ["O", 0.6494, 0.1617, 0.5544], ["Ta", 0.491, 0.6648, 0.8905], ["O", 0.1191, 0.0857, 0.6656], ["O", 0.3422, 0.0692, 0.8498], ["Si", 0.2569, 0.9614, 0.8381], ["O", 0.3085, 0.9025, 0.7963], ["O", 0.6474, 0.3072, 0.7869], ["Si", 0.8878, 0.332, 0.6135], ["O", 0.0809, 0.5004, 0.8162], ["Ta", 0.9487, 0.0687, 0.6529], ["O", 0.0504, 0.5834, 0.7488], ["Si", 0.7402, 0.5671, 0.8442], ["O", 0.5149, 0.3374, 0.9544], ["O", 0.549, 0.9871, 0.6272], ["O", 0.7399, 0.4532, 0.872], ["O", 0.1369, 0.7372, 0.8241], ["O", 0.3799, 0.499, 0.6805], ["O", 0.2754, 0.5051, 0.5284], ["O", 0.9799, 0.5869, 0.5027], ["O", 0.8707, 0.3386, 0.9801], ["O", 0.6595, 0.0179, 0.8951], ["Si", 0.8489, 0.886, 0.5027], ["Ta", 0.6777, 0.8671, 0.8728], ["O", 0.7057, 0.5792, 0.6509], ["O", 0.5782, 0.1458, 0.6974], ["O", 0.2629, 0.2341, 0.901], ["Ta", 0.626, 0.4053, 0.9177], ["O", 0.7488, 0.3107, 0.6132], ["O", 0.8408, 0.0061, 0.9545], ["O", 0.9608, 0.2117, 0.6212], ["O", 0.3763, 0.7591, 0.7379], ["Si", 0.0112, 0.0664, 0.851], ["O", 0.9178, 0.4223, 0.6528], ["Si", 0.4611, 0.9608, 0.5181], ["O", 0.5724, 0.0333, 0.4945], ["O", 0.4913, 0.5939, 0.5283], ["O", 0.7975, 0.8201, 0.9088], ["O", 0.5199, 0.4549, 0.7451], ["Ta", 0.6467, 0.9194, 0.7674], ["Ta", 0.0192, 0.7833, 0.607], ["O", 0.3956, 0.445, 0.463], ["O", 0.4591, 0.2543, 0.851], ["Ta", 0.0111, 0.1813, 0.7572], ["Si", 0.5091, 0.7678, 0.7198], ["Si", 0.1219, 0.2513, 0.9121], ["Si", 0.4012, 0.5054, 0.5515], ["O", 0.7382, 0.7976, 0.4905], ["O", 0.513, 0.4996, 0.8884], ["O", 0.9256, 0.404, 0.5714], ["Si", 0.3768, 0.1722, 0.8826], ["O", 0.7093, 0.8162, 0.5681], ["O", 0.4664, 0.1224, 0.9166], ["O", 0.8703, 0.6272, 0.8361], ["O", 0.1402, 0.7623, 0.4868], ["O", 0.0254, 0.3475, 0.7578], ["O", 0.7327, 0.1906, 0.4782], ["Si", 0.9036, 0.9104, 0.9258], ["O", 0.4165, 0.0249, 0.5599], ["O", 0.2047, 0.3264, 0.4836], ["O", 0.5082, 0.8301, 0.5275], ["O", 0.4885, 0.6914, 0.9455], ["O", 0.5166, 0.8325, 0.8756], ["O", 0.0007, 0.8338, 0.9493], ["Si", 0.2205, 0.7312, 0.8655], ["Ta", 0.6413, 0.0174, 0.676], ["Ta", 0.2631, 0.1073, 0.688], ["O", 0.4719, 0.3812, 0.5532], ["O", 0.3159, 0.9797, 0.7199], ["O", 0.9449, 0.9731, 0.8812], ["Ta", 0.8217, 0.5227, 0.6841], ["O", 0.1047, 0.1076, 0.4591], ["O", 0.6716, 0.2437, 0.9033], ["Ta", 0.0104, 0.7844, 0.7132], ["O", 0.4091, 0.254, 0.7636], ["O", 0.3445, 0.6605, 0.8622], ["O", 0.9568, 0.922, 0.6937], ["O", 0.3754, 0.9535, 0.4785], ["Ta", 0.6166, 0.7038, 0.5292], ["O", 0.7855, 0.069, 0.6499], ["O", 0.9482, 0.5561, 0.9448], ["O", 0.6123, 0.6388, 0.4658], ["O", 0.7067, 0.3795, 0.5356], ["O", 0.2411, 0.4435, 0.7548], ["O", 0.3669, 0.8836, 0.9781], ["O", 0.1037, 0.7027, 0.5652], ["O", 0.5587, 0.4199, 0.6283], ["O", 0.1594, 0.1385, 0.7446], ["O", 0.9469, 0.1136, 0.8074], ["Ta", 0.1064, 0.5359, 0.933], ["O", 0.7115, 0.8445, 0.6596], ["Ta", 0.7179, 0.7406, 0.6182], ["O", 0.8834, 0.6964, 0.6123], ["Si", 0.0453, 0.7101, 0.5181], ["O", 0.6286, 0.1223, 0.9733], ["O", 0.6572, 0.6746, 0.864], ["O", 0.7474, 0.9821, 0.7316], ["Ta", 0.5203, 0.2081, 0.7995], ["O", 0.5203, 0.6883, 0.6798], ["O", 0.5376, 0.9106, 0.7142], ["O", 0.9312, 0.1522, 0.7097], ["O", 0.2474, 0.471, 0.9561], ["O", 0.1323, 0.6357, 0.9854], ["Si", 0.4486, 0.0688, 0.6066], ["Si", 0.6095, 0.1288, 0.9228], ["O", 0.1755, 0.547, 0.4551], ["Ta", 0.006, 0.6551, 0.8041], ["O", 0.3359, 0.0644, 0.6379], ["Si", 0.694, 0.1008, 0.5127], ["O", 0.9422, 0.7716, 0.7686], ["O", 0.7292, 0.889, 0.8182], ["O", 0.75, 0.4449, 0.7289], ["O", 0.5732, 0.6677, 0.5969], ["Ta", 0.492, 0.5617, 0.6386], ["O", 0.3733, 0.555, 0.5982], ["Ta", 0.8386, 0.4656, 0.5261], ["O", 0.0932, 0.2005, 0.9572], ["O", 0.0864, 0.7481, 0.6572]]}, "structure_after_r2scan": {"lattice_angstrom": [[11.336, 0.0, 0.0], [0.0, 11.336, 0.0], [0.0, 0.0, 32.368]], "sites_fractional": [["Ga", 0.0137, 0.0024, 0.4323], ["Ga", 0.1905, 0.221, 0.4398], ["Ga", 0.0037, 0.4954, 0.4435], ["Ga", 0.2125, 0.7104, 0.4393], ["Ga", 0.4718, 0.9942, 0.4343], ["Ga", 0.7829, 0.2739, 0.4372], ["Ga", 0.5085, 0.522, 0.4361], ["Ga", 0.7222, 0.7318, 0.434], ["As", 0.1094, 0.3692, 0.3916], ["As", 0.364, 0.1402, 0.3971], ["As", 0.1307, 0.8657, 0.3926], ["As", 0.3744, 0.6351, 0.3939], ["As", 0.6313, 0.3812, 0.3976], ["As", 0.8791, 0.129, 0.3924], ["As", 0.6171, 0.8797, 0.3944], ["As", 0.8788, 0.6267, 0.3979], ["Ga", 0.9959, 0.2473, 0.3469], ["Ga", 0.254, 0.0001, 0.3511], ["Ga", 0.9999, 0.7509, 0.3499], ["Ga", 0.2478, 0.4976, 0.3517], ["Ga", 0.502, 0.2534, 0.3522], ["Ga", 0.7503, 0.0042, 0.3507], ["Ga", 0.4982, 0.7535, 0.3489], ["Ga", 0.7538, 0.5011, 0.3514], ["As", 0.125, 0.125, 0.3065], ["As", 0.375, 0.375, 0.3065], ["As", 0.125, 0.625, 0.3065], ["As", 0.375, 0.875, 0.3065], ["As", 0.625, 0.125, 0.3065], ["As", 0.875, 0.375, 0.3065], ["As", 0.625, 0.625, 0.3065], ["As", 0.875, 0.875, 0.3065], ["Ga", 0.0, 0.0, 0.2627], ["Ga", 0.25, 0.25, 0.2627], ["Ga", 0.0, 0.5, 0.2627], ["Ga", 0.25, 0.75, 0.2627], ["Ga", 0.5, 0.0, 0.2627], ["Ga", 0.75, 0.25, 0.2627], ["Ga", 0.5, 0.5, 0.2627], ["Ga", 0.75, 0.75, 0.2627], ["As", 0.125, 0.375, 0.2189], ["As", 0.375, 0.125, 0.2189], ["As", 0.125, 0.875, 0.2189], ["As", 0.375, 0.625, 0.2189], ["As", 0.625, 0.375, 0.2189], ["As", 0.875, 0.125, 0.2189], ["As", 0.625, 0.875, 0.2189], ["As", 0.875, 0.625, 0.2189], ["Ga", 0.0, 0.25, 0.1751], ["Ga", 0.25, 0.0, 0.1751], ["Ga", 0.0, 0.75, 0.1751], ["Ga", 0.25, 0.5, 0.1751], ["Ga", 0.5, 0.25, 0.1751], ["Ga", 0.75, 0.0, 0.1751], ["Ga", 0.5, 0.75, 0.1751], ["Ga", 0.75, 0.5, 0.1751], ["As", 0.125, 0.125, 0.1313], ["As", 0.375, 0.375, 0.1313], ["As", 0.125, 0.625, 0.1313], ["As", 0.375, 0.875, 0.1313], ["As", 0.625, 0.125, 0.1313], ["As", 0.875, 0.375, 0.1313], ["As", 0.625, 0.625, 0.1313], ["As", 0.875, 0.875, 0.1313], ["Ga", 0.0001, 0.9993, 0.0887], ["Ga", 0.2494, 0.2517, 0.0875], ["Ga", 0.9973, 0.5029, 0.087], ["Ga", 0.2524, 0.7477, 0.0884], ["Ga", 0.5044, 0.9985, 0.0857], ["Ga", 0.7506, 0.2513, 0.088], ["Ga", 0.5105, 0.4892, 0.0874], ["Ga", 0.749, 0.7484, 0.0848], ["As", 0.1196, 0.3726, 0.0452], ["As", 0.3851, 0.1379, 0.0417], ["As", 0.1269, 0.877, 0.0452], ["As", 0.3855, 0.6249, 0.0461], ["As", 0.6507, 0.3877, 0.0434], ["As", 0.8808, 0.1261, 0.046], ["As", 0.6257, 0.8712, 0.0375], ["As", 0.8803, 0.6301, 0.0395], ["Ga", 0.9897, 0.2546, 0.9982], ["Ga", 0.2873, 0.9733, 0.0113], ["Ga", 0.0246, 0.7456, 0.9974], ["Ga", 0.2386, 0.5183, 0.0095], ["Ga", 0.5405, 0.2477, 0.0032], ["Ga", 0.7496, 0.019, 0.0011], ["Ga", 0.4674, 0.7653, 0.9967], ["Ga", 0.8315, 0.4861, 0.9848], ["O", 0.7551, 0.5896, 0.5394], ["Ta", 0.5989, 0.291, 0.5801], ["Ta", 0.3679, 0.3775, 0.7229], ["Si", 0.2842, 0.8545, 0.7482], ["O", 0.9135, 0.9017, 0.4593], ["O", 0.0456, 0.173, 0.8762], ["O", 0.1237, 0.9957, 0.8316], ["O", 0.6759, 0.5213, 0.8], ["Si", 0.6445, 0.425, 0.7657], ["Si", 0.2629, 0.4486, 0.4799], ["O", 0.8731, 0.3954, 0.4693], ["O", 0.7973, 0.9939, 0.5232], ["O", 0.5536, 0.0324, 0.7905], ["O", 0.9809, 0.9306, 0.6114], ["O", 0.2517, 0.8524, 0.8747], ["Si", 0.1023, 0.4485, 0.7673], ["O", 0.1292, 0.6505, 0.8948], ["O", 0.9427, 0.8005, 0.5321], ["O", 0.0895, 0.3822, 0.9028], ["O", 0.8893, 0.644, 0.697], ["O", 0.3082, 0.2513, 0.6906], ["O", 0.6966, 0.5011, 0.9529], ["O", 0.4889, 0.188, 0.6064], ["O", 0.6015, 0.7392, 0.759], ["O", 0.1539, 0.8112, 0.7361], ["O", 0.6487, 0.1476, 0.5536], ["Ta", 0.4898, 0.6521, 0.8911], ["O", 0.1152, 0.0684, 0.665], ["O", 0.3441, 0.055, 0.8502], ["Si", 0.2552, 0.95, 0.8382], ["O", 0.303, 0.8961, 0.7952], ["O", 0.6426, 0.2916, 0.7865], ["Si", 0.8846, 0.3176, 0.6129], ["O", 0.0792, 0.4863, 0.8146], ["Ta", 0.9438, 0.0533, 0.6523], ["O", 0.05, 0.5711, 0.7475], ["Si", 0.7386, 0.5539, 0.8443], ["O", 0.5195, 0.3274, 0.9545], ["O", 0.5443, 0.9703, 0.6265], ["O", 0.7446, 0.4394, 0.8719], ["O", 0.1402, 0.723, 0.822], ["O", 0.3758, 0.4813, 0.6798], ["O", 0.2767, 0.4992, 0.527], ["O", 0.9782, 0.576, 0.5033], ["O", 0.8602, 0.3302, 0.9802], ["O", 0.6582, 0.0047, 0.8964], ["Si", 0.8507, 0.8764, 0.5022], ["Ta", 0.679, 0.8549, 0.8734], ["O", 0.702, 0.5634, 0.6504], ["O", 0.5695, 0.1284, 0.6954], ["O", 0.2597, 0.2189, 0.9009], ["Ta", 0.6294, 0.3951, 0.9176], ["O", 0.7453, 0.2962, 0.6128], ["O", 0.8405, 0.9959, 0.9555], ["O", 0.9558, 0.1957, 0.6206], ["O", 0.373, 0.746, 0.7395], ["Si", 0.008, 0.058, 0.8512], ["O", 0.914, 0.4057, 0.6527], ["Si", 0.4607, 0.9459, 0.5162], ["O", 0.5738, 0.0173, 0.4942], ["O", 0.4967, 0.5775, 0.5278], ["O", 0.7973, 0.8084, 0.91], ["O", 0.5153, 0.441, 0.7452], ["Ta", 0.6454, 0.904, 0.7679], ["Ta", 0.0152, 0.768, 0.606], ["O", 0.3945, 0.4369, 0.4618], ["O", 0.4553, 0.2428, 0.8506], ["Ta", 0.0092, 0.1665, 0.7564], ["Si", 0.5056, 0.7512, 0.721], ["Si", 0.1193, 0.245, 0.9114], ["Si", 0.4017, 0.492, 0.5501], ["O", 0.7408, 0.7878, 0.4888], ["O", 0.5152, 0.487, 0.8881], ["O", 0.9238, 0.3889, 0.5709], ["Si", 0.3756, 0.1603, 0.8828], ["O", 0.7069, 0.801, 0.5659], ["O", 0.4664, 0.1127, 0.9168], ["O", 0.868, 0.613, 0.8343], ["O", 0.1374, 0.7546, 0.4869], ["O", 0.0238, 0.3335, 0.756], ["O", 0.7295, 0.1784, 0.4772], ["Si", 0.9024, 0.9017, 0.9261], ["O", 0.4151, 0.0075, 0.5584], ["O", 0.2003, 0.3231, 0.4831], ["O", 0.5048, 0.8137, 0.5256], ["O", 0.4864, 0.6807, 0.9457], ["O", 0.5183, 0.8191, 0.876], ["O", 0.003, 0.8265, 0.9483], ["Si", 0.2181, 0.7172, 0.8648], ["Ta", 0.6355, 0.9997, 0.6754], ["Ta", 0.261, 0.0906, 0.686], ["O", 0.4689, 0.3657, 0.552], ["O", 0.3158, 0.9647, 0.7181], ["O", 0.9391, 0.9653, 0.881], ["Ta", 0.817, 0.5065, 0.6836], ["O", 0.1053, 0.1026, 0.4602], ["O", 0.672, 0.2314, 0.9026], ["Ta", 0.008, 0.7677, 0.7121], ["O", 0.4062, 0.239, 0.7635], ["O", 0.3422, 0.6467, 0.8629], ["O", 0.9509, 0.9046, 0.6932], ["O", 0.3752, 0.942, 0.4765], ["Ta", 0.6176, 0.6913, 0.5246], ["O", 0.7805, 0.0534, 0.6502], ["O", 0.9492, 0.5415, 0.9486], ["O", 0.6122, 0.633, 0.4642], ["O", 0.7061, 0.3663, 0.5355], ["O", 0.2388, 0.429, 0.7539], ["O", 0.3693, 0.8795, 0.9786], ["O", 0.1028, 0.6896, 0.5649], ["O", 0.5554, 0.4048, 0.6273], ["O", 0.1563, 0.1219, 0.7435], ["O", 0.9456, 0.1019, 0.8071], ["Ta", 0.1043, 0.5271, 0.9332], ["O", 0.7082, 0.8277, 0.6578], ["Ta", 0.7142, 0.7253, 0.6159], ["O", 0.8808, 0.6792, 0.6116], ["Si", 0.0444, 0.699, 0.5179], ["O", 0.6289, 0.1132, 0.9738], ["O", 0.6585, 0.6621, 0.8646], ["O", 0.7425, 0.9685, 0.7311], ["Ta", 0.5161, 0.1923, 0.7996], ["O", 0.5152, 0.6689, 0.6817], ["O", 0.5356, 0.8927, 0.7138], ["O", 0.9293, 0.1346, 0.709], ["O", 0.2434, 0.4603, 0.9565], ["O", 0.1361, 0.6325, 0.9842], ["Si", 0.4459, 0.0533, 0.6048], ["Si", 0.6095, 0.1188, 0.9233], ["O", 0.1755, 0.5435, 0.4543], ["Ta", 0.0061, 0.6412, 0.8037], ["O", 0.3315, 0.0489, 0.6355], ["Si", 0.6932, 0.0874, 0.5116], ["O", 0.9417, 0.7565, 0.7678], ["O", 0.7291, 0.8787, 0.8184], ["O", 0.7452, 0.4327, 0.7295], ["O", 0.5666, 0.6566, 0.5985], ["Ta", 0.4901, 0.5469, 0.6379], ["O", 0.3733, 0.5384, 0.5972], ["Ta", 0.8383, 0.453, 0.5254], ["O", 0.0878, 0.1995, 0.9569], ["O", 0.0826, 0.7318, 0.6564]]}, "definitions": "The barrier for holes is the channel's valence edge less the insulator's, and that for electrons is the insulator's conduction edge less the channel's. By our own rule, the glass's valence edge passes over one filled level for every 20 anions, which in oxides usually puts it 0.2 to 0.7 eV under the highest, and with nitrogen can put it further. Its conduction edge passes over up to as many empty levels that are spread over fewer than ten atoms.", "run_times": ["r²SCAN and HSE06 on the channel's crystal in our DFT code (8 atoms): 46 s on 16 vCPUs (Intel Xeon).", "melt, quench and vibrations of the glass with PET-MAD, 6 runs (104 atoms): 1,718 to 2,191 s each on 4 vCPUs (AMD EPYC).", "r²SCAN relaxation of the glass in our DFT code, 6 runs (104 atoms): 182 to 539 s each on 16 vCPUs (AMD EPYC, Intel Xeon).", "levels of the glass in our DFT code, once with HSE06 and twice with dielectric-dependent PBE0, 6 runs (104 atoms): 229 to 577 s each on 16 vCPUs (AMD EPYC, Intel Xeon).", "melt and quench of the insulator on the channel with PET-MAD, 10 runs (230 atoms): 850 to 1,255 s each on 16 vCPUs (AMD EPYC, Intel Xeon).", "r²SCAN relaxation of the stack in our DFT code, 10 runs (230 atoms): 237 to 478 s each on 16 vCPUs (AMD EPYC, Intel Xeon)."]}